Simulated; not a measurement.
{"formula": "MgMn3TiO8", "space_group": "Cm", "property": "band gap and magnetic moments under pressure", "method": {"name": "r²SCAN+U (U = 1.7 eV on Mn and 1.4 eV on Ti), from cells of slightly less and more volume with the shape and atoms relaxed, at 0 K", "program": "dft", "known_error": "In our tests of r²SCAN on nine mostly stiff crystals without moments, the gap's dE/d ln V was on average 1.0 eV from the measured one and its dE/dP 7 meV per GPa, though a soft crystal's error per GPa can be many times that, and those tests say nothing of a magnet's slopes."}, "notes": ["The remaining notes are on the crystal's structure and ground state.", "In our tests on oxides, the gap in r²SCAN with a U missed measured ones by 0.5 eV on average, and was about as often too wide as too narrow.", "r²SCAN+U can choose the wrong magnetic order, or give one to a crystal that really has none."], "caution": "Some of these results are doubtful; see the notes after them.", "structure": {"cell": {"a": 10.506, "b": 5.764, "c": 5.779, "beta": 122.88}, "sites": [["Mg", "2a", 0, 0, 0], ["Mn", "2a", 0.366, 0, 0.6158], ["Mn", "4b", 0.1149, 0.2548, 0.618], ["Ti", "2a", 0.3658, 0, 0.1318], ["O", "2a", 0.1336, 0, 0.8582], ["O", "2a", 0.1399, 0, 0.4154], ["O", "2a", 0.5802, 0, 0.8067], ["O", "2a", 0.5901, 0, 0.377], ["O", "4b", 0.3641, 0.2175, 0.374], ["O", "4b", 0.3656, 0.2255, 0.8669]], "relaxed_in": "r²SCAN+U (U = 1.7 eV on Mn and 1.4 eV on Ti)", "starting_structure": "a calculated one from the Materials Project"}, "values": {"gap_slope_with_pressure_meV_per_GPa": -8.6, "gap_slope_with_log_volume_eV": 1.12, "least_direct_gap_slope_with_log_volume_eV": 0.62, "log_moment_slope_with_log_volume": 0.28, "hydrostatic_bulk_modulus_GPa": 131}, "ground_state": {"method": "r²SCAN+U", "program": "dft", "energy_above_hull_meV_per_atom": 92, "band_gap_eV": 1.33, "magnetic_order": "antiferromagnetic"}, "notes_on_the_results": {"notes": ["With 2% less and more volume (steps of 0.02 in ln V), and the shape and atoms relaxed, in the same magnetic order, the pressure changes by +2.72 and −2.51 GPa, which is a bulk modulus of 131 GPa. Each 1% of volume changes a by 0.37%, b by 0.33% and c by 0.28%, and the angles too.", "The r²SCAN+U gap changes by −25 meV when squeezed and by +20 meV when stretched, so dE/d ln V is 1.12 eV and dE/dP is −8.6 meV per GPa.", "The least direct gap changes by −14 meV when squeezed and by +11 meV when stretched, so its dE/d ln V is 0.62 eV and its dE/dP is −4.7 meV per GPa.", "The integral of the spin density's size, which is 0.89 μB per atom, changes by −0.54% when squeezed and by +0.56% when stretched, so d ln m/d ln V is 0.28.", "A slope of under 1 eV in the volume is within the method's error, so even its sign is unsure.", "The remaining notes are on the crystal's structure and ground state.", "In rougher runs, whose k-points may differ, another magnetic order lies level with the one that is given, and has a gap in r²SCAN+U that is about 0.4 eV narrower.", "In its magnetic order, a distortion shifts atoms by up to 0.02 Å, which is averaged out in the structure that is given."]}, "run_times": {"this_property": ["r²SCAN+U relaxation in a fixed cell, 9 runs (26 atoms, 144 k-points, spin-polarised): from 2.5 min (2 steps) to 4.4 min (7 steps) on 16 vCPUs, summing to 31 min.", "r²SCAN+U single point with band energies, 3 runs (26 atoms, 144 k-points, bands at 97 k-points, spin-polarised): 1.9 to 2.3 min each on 16 vCPUs, summing to 6.2 min.", "Together these used 10 vCPU-hours."]}}